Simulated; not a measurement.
{"formula": "Sc11Ag4Al9", "space_group": "Cmmm", "property": "electric field gradients and quadrupole couplings", "method": {"name": "r²SCAN", "program": "dft", "known_error": "In our tests on 74 crystals, 83 quadrupole couplings of various elements lay typically 10% from the measured ones, and within 25% four times in five, though small ones can be far off."}, "notes": ["The gradients are for atoms at rest. Vzz is the tensor's principal value of largest size. A coupling is the size of eQVzz/h, for the isotope's tabulated quadrupole moment Q (Stone, IAEA, INDC(NDS)-0833, 2021). A site's number counts its element's sites in the structure's order."], "caution": "Some of these results are doubtful; see the notes after them.", "structure": {"cell": {"a": 13.602, "b": 20.497, "c": 3.345}, "sites": [["Sc", "2a", 0, 0, 0], ["Sc", "4g", 0.2872, 0, 0], ["Sc", "4i", 0, 0.1607, 0], ["Sc", "4i", 0, 0.3615, 0], ["Sc", "8p", 0.2322, 0.177, 0], ["Ag", "8q", 0.153, 0.3999, 0.5], ["Al", "2c", 0.5, 0, 0.5], ["Al", "8q", 0.1042, 0.2627, 0.5], ["Al", "8q", 0.1388, 0.0731, 0.5]], "relaxed_in": "r²SCAN", "starting_structure": "a guess, made by putting other elements into a known structure and scaling its cell"}, "values": {"sites": {"Sc1": {"Vzz_1e21_V_per_m2": -1.35, "asymmetry": 0.52, "isotope": "45Sc", "quadrupole_coupling_size_MHz": 7.2, "highest_NQR_line_MHz": 1.5}, "Sc2": {"Vzz_1e21_V_per_m2": 2.71, "asymmetry": 0.15, "isotope": "45Sc", "quadrupole_coupling_size_MHz": 14.4, "highest_NQR_line_MHz": 3.08}, "Sc3": {"Vzz_1e21_V_per_m2": -0.23, "asymmetry": 0.28, "isotope": "45Sc", "quadrupole_coupling_size_MHz": 1.22, "highest_NQR_line_MHz": 0.259}, "Sc4": {"Vzz_1e21_V_per_m2": 2.76, "asymmetry": 0.14, "isotope": "45Sc", "quadrupole_coupling_size_MHz": 14.7, "highest_NQR_line_MHz": 3.14}, "Sc5": {"Vzz_1e21_V_per_m2": 1.47, "asymmetry": 0.75, "isotope": "45Sc", "quadrupole_coupling_size_MHz": 7.82, "highest_NQR_line_MHz": 1.57}, "Ag": {"Vzz_1e21_V_per_m2": 5.21, "asymmetry": 0.89}, "Al1": {"Vzz_1e21_V_per_m2": 1.77, "asymmetry": 0.22, "Vzz_axis": "along c", "isotope": "27Al", "quadrupole_coupling_size_MHz": 6.27, "highest_NQR_line_MHz": 1.86}, "Al2": {"Vzz_1e21_V_per_m2": 1.24, "asymmetry": 0.43, "Vzz_axis": "along c", "isotope": "27Al", "quadrupole_coupling_size_MHz": 4.4, "highest_NQR_line_MHz": 1.28}, "Al3": {"Vzz_1e21_V_per_m2": -0.99, "asymmetry": 0.79, "Vzz_axis": "towards a neighbouring Ag", "isotope": "27Al", "quadrupole_coupling_size_MHz": 3.5, "highest_NQR_line_MHz": 0.959}}}, "ground_state": {"method": "r²SCAN", "program": "dft", "energy_above_hull_meV_per_atom": 32, "magnetic_order": "none"}, "notes_on_the_results": {"notes": ["By Löwdin's projections, Al1's p orbital along the axis of Vzz holds 0.74 electrons, and the two across it 0.98 each on average; Al2's p orbital along the axis of Vzz holds 0.81 electrons, and the two across it 0.92 each on average; Al3's p orbital along the axis of Vzz holds 0.96 electrons, and the two across it 0.83 each on average. These counts move charge from anions to cations, so they compare only between sites with like neighbours, and to about 0.03 electron. In our tests such counts followed large changes of a gradient, but not always those of about 10%.", "At Sc1, Sc2, Sc3, Sc4, Sc5 and Ag, a coarser mesh of k-points may change the gradient by up to a quarter, or by 0.04 × 10²¹ V/m² where it is small.", "Where the asymmetry is near 1, Vzz's sign and axis say little."]}, "run_times": {"this_property": ["r²SCAN single point with electric field gradients, 2 runs (24 atoms): 32 s (192 k-points) and 56 s (480 k-points) on 16 vCPUs (Intel Xeon).", "r²SCAN single point (24 atoms, 192 k-points): 32 s on 16 vCPUs (Intel Xeon).", "Together these used 32 vCPU-minutes."]}}